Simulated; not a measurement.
{"material": "amorphous Si₆₀Mg₂₁Ti₁₂B₇ oxide", "family": "silicate glasses and oxynitrides", "design": {"base": "Si", "second": "Ti", "second_percent": 12, "third": "B", "third_percent": 7, "fourth": "Mg", "fourth_percent": 21, "nitrogen": 0}, "nominal_atomic_percent": {"B": 2.54, "Mg": 7.62, "O": 63.7, "Si": 21.78, "Ti": 4.36}, "method": "One cell of this glass, which learned potentials quenched from the melt and DFT then relaxed. One cell's values scatter about the glass's. Springs kept the hot anions from pairing. So fast a quench leaves more disorder than a real glass has, and the composition may really crystallise or unmix. VASP then calculated the cells in r²SCAN+rVV10 at one k-point, without spin. A cell counts as relaxed if no force is over 0.15 eV/Å. A learned potential proposes how the ions follow a strain or a field, and directions in which it slides are pinned. That can leave one cell's modulus a fifth too high. The moduli are Voigt's averages, an upper bound. Neighbours are counted within 1.32 times the cation's usual distance to its three nearest anions, and their means are over the cations. The mean bond length averages each kind of bond's median. The formation energy is from the elements' crystals and molecules, whose runs had their own cutoff and k-meshes, with no correction. The electrons' responses are plain r²SCAN's. The spectrum is of independent electrons on a finer mesh, with the empty bands raised by HSE06's shift. Tauc's line is fitted where α is 30,000 to 100,000 per cm, and no gap is given where it ends well below the cells' lowest transitions. The index is at 633 nm, from ε∞ in a finite field, with that spectrum's dispersion.", "check_against_measurements": {"summary": "Against measurements on dense films and bulk glasses of oxides and oxynitrides, this method's mean error, and its root-mean-square error in a change, were: density 1% low and 5% (45 cases); Young's modulus 18% low and 21% (29 cases); index 1% high and 3% (34 cases); dielectric constant κ 3% low and 37% (76 cases); Tauc gap 13% low and 23% (31 cases, and 1 with no value). Over amorphous materials of all sorts, they were 1% high and 2% for 50 bond lengths, and 1% high and 13% for 53 coordination numbers. No formation energy or thermal conductivity was compared.", "properties": {"density": {"bar": "met", "least_change_taken_as_resolved": "12%"}, "Young's modulus": {"bar": "missed, with an error in a change of 21% (23% among films), against a bar of 11% and 64% for predicting no change", "least_change_taken_as_resolved": "26%"}, "refractive index": {"bar": "missed, with an error in a change of 4.1% among films, against a bar of 3.5% and 19% for predicting no change", "least_change_taken_as_resolved": "7%"}, "dielectric constant κ": {"bar": "missed, with an error in a change of 37% (45% among films), against a bar of 15% and 90% for predicting no change", "least_change_taken_as_resolved": "57%"}, "Tauc gap": {"bar": "missed, with an error in a change of 23%, against a bar of 9% and 39% for predicting no change", "least_change_taken_as_resolved": "26%"}, "mean bond length": {"bar": "missed, with an error in a change of 2.7% among films, against a bar of 2% and 22% for predicting no change", "least_change_taken_as_resolved": "4%"}, "mean coordination number": {"bar": "missed, with an error in a change of 13% (15% among films), against a bar of 10% and 69% for predicting no change", "least_change_taken_as_resolved": "17%"}}}, "atoms_in_the_cell": {"B": 4, "Mg": 7, "O": 63, "Si": 21, "Ti": 4}, "density_g_per_cm3": 2.435, "youngs_modulus_gpa": 57.545, "mean_coordination": 4.083, "mean_bond_length_angstrom": 1.714, "formation_energy_ev_per_atom": -2.944, "static_dielectric_constant": 5.489, "refractive_index": 1.583, "tauc_gap_ev": 5.164, "bulk_modulus_gpa": 42.095, "shear_modulus_gpa": 22.617, "electronic_dielectric_constant": 2.459, "hse06_gap_between_levels_at_gamma_ev": 4.179, "failures": [], "structure_from_the_learned_potential": {"cubic_cell_side_angstrom": 11.112, "positions_angstrom": {"B": [[0.708, 2.534, 5.437], [8.981, 0.908, 8.169], [10.524, 9.622, 0.279], [3.053, 7.559, 2.517]], "Mg": [[0.664, 8.434, 2.489], [8.665, 7.724, 1.171], [1.886, 6.552, 10.993], [5.963, 7.279, 3.353], [9.769, 2.594, 3.335], [0.988, 0.526, 1.729], [0.388, 0.107, 9.407]], "O": [[1.194, 7.582, 9.47], [1.649, 2.175, 0.628], [6.001, 9.438, 2.538], [7.918, 7.04, 2.94], [10.562, 3.187, 5.167], [8.373, 0.208, 9.207], [2.472, 4.765, 7.442], [10.553, 6.678, 2.82], [0.406, 9.65, 8.06], [1.517, 10.267, 2.936], [9.084, 4.238, 7.052], [0.772, 1.33, 5.975], [1.846, 3.191, 5.212], [6.565, 5.965, 9.879], [5.709, 2.097, 1.84], [2.601, 3.676, 9.848], [3.958, 10.246, 4.295], [4.613, 9.816, 0.246], [5.913, 5.842, 5.112], [7.282, 6.997, 7.02], [4.59, 7.189, 7.174], [8.427, 9.321, 6.916], [7.69, 8.266, 9.251], [5.099, 8.112, 9.561], [5.637, 3.917, 11.028], [9.876, 7.493, 8.089], [5.954, 0.95, 4.084], [0.859, 5.197, 0.871], [8.205, 1.74, 2.844], [6.64, 3.592, 3.794], [9.469, 8.074, 4.804], [2.439, 8.105, 3.718], [9.196, 5.42, 4.717], [0.458, 2.033, 2.842], [4.064, 1.763, 10.917], [8.192, 1.75, 7.399], [6.621, 1.67, 10.485], [5.834, 8.342, 5.1], [7.168, 10.451, 0.288], [1.997, 1.092, 9.357], [2.499, 5.648, 4.966], [2.157, 7.612, 1.46], [10.191, 8.977, 10.204], [4.289, 7.098, 2.483], [10.331, 4.111, 2.243], [0.105, 10.789, 0.206], [9.445, 6.135, 0.488], [6.585, 3.601, 6.395], [3.245, 9.479, 8.86], [7.356, 3.737, 8.899], [3.239, 6.167, 9.528], [1.969, 7.314, 6.972], [7.642, 10.114, 4.551], [5.732, 10.682, 9.165], [10.103, 10.513, 5.333], [10.162, 9.022, 1.444], [4.848, 4.337, 8.567], [10.294, 0.759, 7.991], [6.686, 7.99, 0.507], [4.336, 3.757, 4.923], [1.669, 9.894, 5.569], [0.203, 5.471, 6.306], [2.563, 3.999, 2.856]], "Si": [[5.862, 7.145, 6.175], [3.291, 4.69, 8.82], [6.995, 0.198, 10.012], [11.011, 8.355, 8.923], [10.489, 5.546, 1.495], [6.514, 7.518, 10.038], [6.107, 4.461, 9.586], [6.046, 9.491, 0.958], [2.446, 9.704, 4.151], [2.572, 2.127, 10.372], [5.482, 2.351, 0.292], [8.346, 7.975, 7.793], [4.589, 9.676, 9.715], [7.802, 3.311, 7.413], [9.224, 6.795, 3.845], [1.78, 5.813, 6.404], [6.701, 2.069, 3.141], [8.852, 9.499, 5.35], [5.876, 4.19, 5.076], [10.05, 4.618, 5.837], [2.861, 4.156, 4.434]], "Ti": [[1.106, 3.434, 1.904], [0.344, 10.763, 6.462], [5.812, 10.263, 4.213], [3.141, 7.67, 8.304]]}}, "structure_relaxed_by_dft": {"cubic_cell_side_angstrom": 11.095, "positions_angstrom": {"B": [[0.712, 2.53, 5.402], [8.972, 0.909, 8.158], [10.506, 9.599, 0.3], [3.042, 7.541, 2.524]], "Mg": [[0.657, 8.417, 2.513], [8.639, 7.726, 1.171], [1.896, 6.543, 10.98], [5.957, 7.3, 3.351], [9.752, 2.586, 3.322], [0.988, 0.526, 1.739], [0.387, 0.117, 9.408]], "O": [[1.193, 7.565, 9.46], [1.625, 2.17, 0.609], [5.976, 9.422, 2.546], [7.904, 7.048, 2.94], [10.548, 3.19, 5.132], [8.362, 0.2, 9.193], [2.481, 4.775, 7.415], [10.536, 6.647, 2.815], [0.388, 9.641, 8.067], [1.512, 10.254, 2.954], [9.08, 4.218, 7.044], [0.766, 1.335, 5.962], [1.854, 3.184, 5.179], [6.557, 5.963, 9.856], [5.694, 2.076, 1.854], [2.596, 3.667, 9.817], [3.96, 10.23, 4.283], [4.586, 9.806, 0.243], [5.909, 5.837, 5.097], [7.272, 6.977, 7.01], [4.576, 7.154, 7.169], [8.407, 9.308, 6.893], [7.667, 8.272, 9.235], [5.084, 8.112, 9.54], [5.634, 3.92, 11.028], [9.855, 7.476, 8.077], [5.958, 0.959, 4.118], [0.849, 5.19, 0.859], [8.202, 1.708, 2.827], [6.657, 3.585, 3.781], [9.485, 8.057, 4.799], [2.422, 8.087, 3.732], [9.163, 5.411, 4.714], [0.469, 2.04, 2.851], [4.057, 1.768, 10.912], [8.168, 1.734, 7.381], [6.618, 1.671, 10.482], [5.827, 8.344, 5.113], [7.145, 10.428, 0.293], [2.01, 1.071, 9.332], [2.497, 5.64, 4.937], [2.142, 7.6, 1.468], [10.164, 8.938, 10.214], [4.281, 7.081, 2.499], [10.302, 4.088, 2.216], [0.117, 10.762, 0.215], [9.406, 6.129, 0.487], [6.578, 3.596, 6.381], [3.226, 9.47, 8.83], [7.355, 3.729, 8.892], [3.24, 6.164, 9.508], [1.953, 7.318, 6.947], [7.658, 10.078, 4.5], [5.718, 10.676, 9.145], [10.114, 10.497, 5.332], [10.141, 9.005, 1.473], [4.85, 4.329, 8.552], [10.291, 0.781, 7.994], [6.657, 7.977, 0.513], [4.34, 3.752, 4.893], [1.69, 9.873, 5.594], [0.204, 5.466, 6.283], [2.564, 4.005, 2.82]], "Si": [[5.849, 7.127, 6.17], [3.293, 4.688, 8.798], [6.986, 0.198, 10.001], [10.985, 8.337, 8.922], [10.46, 5.531, 1.481], [6.495, 7.513, 10.022], [6.105, 4.455, 9.578], [6.016, 9.477, 0.967], [2.447, 9.686, 4.165], [2.572, 2.121, 10.345], [5.477, 2.35, 0.305], [8.327, 7.964, 7.781], [4.567, 9.676, 9.691], [7.79, 3.299, 7.402], [9.209, 6.782, 3.84], [1.779, 5.817, 6.375], [6.7, 2.052, 3.143], [8.86, 9.485, 5.332], [5.881, 4.186, 5.054], [10.032, 4.61, 5.823], [2.866, 4.15, 4.402]], "Ti": [[1.101, 3.432, 1.884], [0.366, 10.753, 6.47], [5.814, 10.252, 4.23], [3.124, 7.667, 8.282]]}}, "run_times": ["melt and quench on the learned potential PET-MAD-S 1.6 (with VASP's single points, to correct its pressure), 6 runs (97 to 102 atoms): 6,916 to 9,325 s each on 4 vCPUs (AMD EPYC).", "r²SCAN+rVV10 relaxation in VASP, 6 runs (97 to 102 atoms): 204 to 2,173 s each on 16 vCPUs (AMD EPYC, Intel Xeon).", "r²SCAN response to a field in VASP, 4 runs (97 to 99 atoms): 732 to 3,331 s each on 16 vCPUs (AMD EPYC, Intel Xeon).", "r²SCAN+rVV10 force constants in VASP, 4 runs (97 to 99 atoms): 486 to 1,079 s each on 16 vCPUs (AMD EPYC, Intel Xeon).", "r²SCAN+rVV10 elastic constants in VASP, 6 runs (97 to 102 atoms): 813 to 2,807 s each on 16 vCPUs (AMD EPYC, Intel Xeon).", "HSE06 levels in VASP, 4 runs (97 to 99 atoms): 111 to 194 s each on 16 vCPUs (AMD EPYC, Intel Xeon).", "r²SCAN optical spectrum in VASP, 4 runs (97 to 99 atoms): 344 to 688 s each on 16 vCPUs (AMD EPYC, Intel Xeon).", "r²SCAN response to a field in VASP (again, by damped steps, as the Born charges had missed their sum rule), 3 runs (97 to 99 atoms): 2,098 to 3,444 s each on 16 vCPUs (AMD EPYC)."]}